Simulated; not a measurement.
{"formula": "TiP3O9", "space_group": "Cc", "property": "relaxed structure and formation energy", "method": {"name": "r²SCAN+U (U = 1.4 eV on Ti)", "program": "dft", "known_error": "On oxides and halides with a U in our tests, it missed measured formation enthalpies by 0.03 eV per atom and volumes by 1% on average. Its competing phases and elements may have used any of our builds. Put on one zero, their energies agreed within 0.13 meV per atom in nine of ten, but about one magnetic run in fifty ended in another state."}, "notes": ["A learned potential took the relaxation's first steps, and DFT finished it. No distortion of lower symmetry was looked for, except any that an order of spins or orbitals brings, so the crystal may be unstable against one.", "The hull is built from a list of measured and predicted phases of these elements, in the same method. Most of those were relaxed by a learned potential and then loosely by DFT, which in a few left the potential's cell as it was.", "The energies of the metals with a U, and of O₂, F₂ and Cl₂, each have a shift that is fitted to measured formation enthalpies.", "A label such as Ti1 counts that element's sites, in the structure's order.", "The formation energy is relative to Ti's fitted energy, black P (measured enthalpies usually start from red P or else from white P, which lies higher) and O₂'s fitted energy.", "Our list of phases has no other structure of this formula, so none was compared.", "In our tests on six oxides and oxyhalides of Ti or V with one d electron, the gap in r²SCAN with a U was 0.1 to 0.7 eV too narrow in three, but about 0.8 too wide in the three whose measured gaps are only 0.1 to 0.2 eV.", "r²SCAN+U can choose the wrong magnetic order, or give one to a crystal that really has none.", "A U can give moments to a compound with one d electron that really has none, as it does the metal SrVO₃, and VO₂, whose ions really pair."], "caution": "Some of these results are doubtful; see the notes after them.", "structure": {"cell": {"a": 13.373, "b": 19.452, "c": 9.581, "beta": 127.24}, "sites": [["Ti", "4a", 0, 0.0794, 0], ["Ti", "4a", 0.0022, 0.4113, 0.0009], ["Ti", "4a", 0.4799, 0.2551, 0.9629], ["P", "4a", 0.1298, 0.1974, 0.3011], ["P", "4a", 0.1307, 0.1368, 0.8105], ["P", "4a", 0.1486, 0.4723, 0.8403], ["P", "4a", 0.2232, 0.3571, 0.7055], ["P", "4a", 0.2536, 0.3112, 0.2551], ["P", "4a", 0.2638, 0.0224, 0.7731], ["P", "4a", 0.3416, 0.1361, 0.6464], ["P", "4a", 0.3492, 0.1975, 0.1489], ["P", "4a", 0.3612, 0.468, 0.6774], ["O", "4a", 0.0205, 0.219, 0.2947], ["O", "4a", 0.0349, 0.1062, 0.8243], ["O", "4a", 0.0536, 0.4626, 0.8734], ["O", "4a", 0.0856, 0.1696, 0.6413], ["O", "4a", 0.101, 0.165, 0.1395], ["O", "4a", 0.1254, 0.311, 0.5643], ["O", "4a", 0.1285, 0.4705, 0.2236], ["O", "4a", 0.133, 0.3337, 0.0888], ["O", "4a", 0.148, 0.0141, 0.1291], ["O", "4a", 0.1588, 0.4011, 0.7701], ["O", "4a", 0.2118, 0.1455, 0.4594], ["O", "4a", 0.2147, 0.1907, 0.9633], ["O", "4a", 0.2265, 0.2594, 0.3583], ["O", "4a", 0.2328, 0.08, 0.8589], ["O", "4a", 0.2562, 0.4101, 0.6121], ["O", "4a", 0.2836, 0.4767, 0.0248], ["O", "4a", 0.3208, 0.0615, 0.6903], ["O", "4a", 0.3322, 0.2688, 0.2119], ["O", "4a", 0.3395, 0.3254, 0.861], ["O", "4a", 0.3413, 0.3646, 0.3828], ["O", "4a", 0.3554, 0.1862, 0.7742], ["O", "4a", 0.3671, 0.0175, 0.4247], ["O", "4a", 0.37, 0.1416, 0.2698], ["O", "4a", 0.3949, 0.4971, 0.8446], ["O", "4a", 0.4456, 0.1337, 0.6301], ["O", "4a", 0.4479, 0.2091, 0.125], ["O", "4a", 0.4664, 0.4418, 0.6792]], "relaxed_in": "r²SCAN+U (U = 1.4 eV on Ti)", "before_relaxation": {"source": "a measured one from the Crystallography Open Database", "space_group": "Cc", "cell": {"a": 13.352, "b": 19.355, "c": 9.551, "beta": 127.25}, "sites": [["Ti", "4a", 0, 0.0792, 0], ["Ti", "4a", 0.0023, 0.4115, 0.0014], ["Ti", "4a", 0.4802, 0.2551, 0.9639], ["P", "4a", 0.131, 0.197, 0.3036], ["P", "4a", 0.1319, 0.1363, 0.8126], ["P", "4a", 0.1487, 0.4722, 0.8396], ["P", "4a", 0.2247, 0.3568, 0.707], ["P", "4a", 0.2537, 0.3118, 0.2557], ["P", "4a", 0.2646, 0.0221, 0.7736], ["P", "4a", 0.3437, 0.1364, 0.6491], ["P", "4a", 0.3503, 0.1979, 0.1507], ["P", "4a", 0.3618, 0.468, 0.6769], ["O", "4a", 0.0232, 0.2174, 0.2998], ["O", "4a", 0.0367, 0.1064, 0.8274], ["O", "4a", 0.054, 0.4628, 0.8723], ["O", "4a", 0.0878, 0.1697, 0.6445], ["O", "4a", 0.1013, 0.1644, 0.1417], ["O", "4a", 0.1271, 0.3105, 0.5661], ["O", "4a", 0.129, 0.4708, 0.2226], ["O", "4a", 0.1339, 0.335, 0.0904], ["O", "4a", 0.1498, 0.0145, 0.1311], ["O", "4a", 0.1601, 0.401, 0.7714], ["O", "4a", 0.2154, 0.1457, 0.4623], ["O", "4a", 0.2165, 0.19, 0.9668], ["O", "4a", 0.2251, 0.2602, 0.3573], ["O", "4a", 0.2331, 0.0791, 0.8606], ["O", "4a", 0.2583, 0.4097, 0.614], ["O", "4a", 0.2839, 0.4772, 0.0238], ["O", "4a", 0.3213, 0.0618, 0.6918], ["O", "4a", 0.3313, 0.2693, 0.2115], ["O", "4a", 0.3408, 0.3256, 0.8628], ["O", "4a", 0.3419, 0.3647, 0.3836], ["O", "4a", 0.3566, 0.1869, 0.7755], ["O", "4a", 0.3683, 0.0182, 0.424], ["O", "4a", 0.3746, 0.1426, 0.2745], ["O", "4a", 0.3964, 0.4978, 0.8442], ["O", "4a", 0.4482, 0.1333, 0.6336], ["O", "4a", 0.4478, 0.2104, 0.1246], ["O", "4a", 0.4675, 0.4421, 0.6787]]}}, "values": {"formation_energy_eV_per_atom": -2.613, "energy_above_hull_meV_per_atom": 0, "band_gap_eV": 1.92, "gap_is_direct": true, "least_direct_gap_eV": 1.92, "density_g_per_cm3": 2.86, "volume_Å3_per_atom": 12.72, "magnetic_order": "ferromagnetic", "kind_of_order_is_decided_in_this_method": false, "net_moment_μB_per_formula_unit": 1.0, "dimensions_of_bonding": 3, "is_polar": true, "nearest_neighbours_Å": {"P–O": 1.48, "Ti–O": 1.99}, "neighbours": {"Ti1, Ti2 and Ti3": "6 O at 1.99 to 2.09 Å [TiO₆ octahedron, angles 83 to 96°]", "P1, P2, P3, P4, P5, P6, P7, P8 and P9": "4 O at 1.48 to 1.60 Å", "O1, O2, O3, O4, O5, O6, O7, O8, O9, O19, O20, O21, O22, O23, O24, O25, O26 and O27": "1 P at 1.48 to 1.50 Å and 1 Ti at 1.99 to 2.09 Å (P–O–Ti 133 to 162°)", "O10, O11, O12, O13, O14, O15, O16, O17 and O18": "2 P at 1.58 to 1.60 Å (134 to 148° apart)"}, "lowest_mixture_of_other_formulas": [{"formula": "TiP2O7", "space_group": "P2_1/c", "share_of_atoms": 0.769, "formation_energy_eV_per_atom": -2.761, "structure_is_by_analogy": true}, {"formula": "P2O5", "space_group": "Pnma", "share_of_atoms": 0.215, "formation_energy_eV_per_atom": -2.224, "structure_is_from": "the Materials Project"}, {"formula": "P", "share_of_atoms": 0.015}], "energy_above_that_mixture_meV_per_atom": -10}, "measured": ["Measured at 298 K: a = 13.352 Å, b = 19.355 Å, c = 9.551 Å and β = 127.25° (Harrison et al., Acta Crystallographica C, 1994; COD 2010155). The relaxed volume is 1.0% larger. In the measured cell, the relaxed fractional coordinates put every atom within 0.05 Å of its measured place.", "Measured: volume 12.60 Å³/atom (298 K, diffraction)."], "notes_on_the_results": {"notes": ["The lowest orders that were compared lie within 1 meV per magnetic atom of each other, so in this method the crystal would order only below about 10 K, if at all, unless other pairs of spins couple more strongly.", "Through its 6 O, each Ti shares corners with 6 P. Through its 4 O, each P shares corners with 2 Ti and 2 P (P–O–P 134 to 148°).", "The relaxed crystal is itself among the listed phases, one from the Materials Project, and the Materials Project or the COD lists a sample in its space group.", "The magnetic order is undecided, since the lowest states are too close to rank with confidence.", "The gap depends on the order: in r²SCAN+U and on the same k-points, another state, with opposed spins and no net moment, has a gap that is 0.05 eV wider.", "Occupations of the d shells' natural orbitals, out of 1 for each spin, with U = 1.4 eV on Ti: Ti1, majority 0.99, 0.20, 0.18, 0.10, 0.09 and minority 0.18 × 2, 0.09, 0.08, 0.05; Ti2, majority 0.98, 0.21, 0.17, 0.10, 0.09 and minority 0.19, 0.17, 0.08 × 2, 0.06; Ti3, majority 0.98, 0.20, 0.19, 0.09 × 2 and minority 0.18 × 2, 0.08 × 2, 0.06.", "The electrons with a U may settle in several states, and this is the lowest that a search found in this cell.", "The band gap is direct, at Γ. Both edges of the gap belong to the majority spin. The valence bands are as high at the zone-boundary point k = (0.5, 0.5, −0.5), to within 0.01 eV. Here k is in the reciprocal axes of the conventional cell."]}, "run_times": {"relaxation_and_ground_state": ["The learned potential PET-MAD, first guess at the structure, which DFT may not use (78 atoms): 45 s on 4 vCPUs (AMD EPYC).", "r²SCAN+U single point, 41 runs: from 19 s (78 atoms, 12 k-points, light settings) to 8.2 min (156 atoms, 20 k-points, spin-polarised) on 16 vCPUs (AMD EPYC), summing to 66 min.", "r²SCAN+U search for the lowest filling of the orbitals, 2 runs (78 atoms, 4 k-points, spin-polarised, light settings): 77 s to 8.8 min each on 16 vCPUs (AMD EPYC).", "r²SCAN+U relaxation (78 atoms, 12 k-points, spin-polarised, 7 steps): 2.5 min on 16 vCPUs (AMD EPYC).", "r²SCAN+U single point with band energies, 2 runs (78 atoms, 40 k-points, spin-polarised): 3.8 min (bands at 22 k-points) and 5.2 min (bands at 49 k-points) on 16 vCPUs (AMD EPYC).", "Together these used 23 vCPU-hours."]}}